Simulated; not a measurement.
{"formula": "KMn2VCl8", "space_group": "C2/m", "property": "effective masses", "method": {"name": "r²SCAN+U+rVV10 without spin–orbit coupling or phonons, as the bare bands' conductivity masses, averaged over each edge's carriers at 300 K", "program": "The DFT code and BoltzTraP2 26.3.1"}, "notes": ["A carrier's mass is the harmonic mean over directions.", "The distance to the next band is the least at one k-point, among the states within 0.1 eV of the edge.", "The masses are averaged over magnetic domains.", "The moments are held in their order, which a real crystal may have lost at 300 K. Another order, even of nearly the same energy, can halve or double a heavy mass.", "Values are capped at 50 mₑ. A heavier mass is only rough, and the interpolation's noise can make it far too light.", "These masses can depend strongly on the U, and with the same U two codes differed by a quarter in one of our tests. Real carriers in such a crystal may hop as small polarons, which are left out.", "The remaining notes are on the crystal's structure and ground state.", "In our tests on five chlorides and bromides, the gap in r²SCAN with a U was up to 1.5 eV too narrow.", "r²SCAN+U+rVV10 can choose the wrong magnetic order, or give one to a crystal that really has none."], "caution": "Some of these results are doubtful; see the notes after them.", "structure": {"cell": {"a": 9.395, "b": 7.726, "c": 8.502, "beta": 103.15}, "sites": [["K", "2a", 0, 0, 0], ["Mn", "4i", 0.4436, 0, 0.7685], ["V", "2c", 0, 0, 0.5], ["Cl", "4i", 0.2537, 0, 0.5111], ["Cl", "4i", 0.3254, 0, 0.9908], ["Cl", "8j", 0.0383, 0.2173, 0.7092]], "relaxed_in": "r²SCAN+U+rVV10 (U = 1.7 eV on Mn and 1 eV on V)", "starting_structure": "a calculated one from the Alexandria database"}, "values": {"electron_mass_mₑ": 18, "electron_masses_by_direction_mₑ": {"along a": 10, "along b": 15, "normal to the ab plane": "over 50"}, "electron_density_of_states_mass_mₑ": 9.8, "effective_density_of_conduction_states_at_300_K_per_cm3": 7.7e+20, "distance_to_the_next_conduction_band_of_its_spin_eV": 1.26, "hole_mass_mₑ": 6.4, "hole_masses_by_direction_mₑ": {"along [101]": 3.1, "at 5° from [10−1]": 12, "along b": 16}, "hole_density_of_states_mass_mₑ": 5.9, "effective_density_of_valence_states_at_300_K_per_cm3": 3.6e+20, "distance_to_the_next_valence_band_of_its_spin_eV": 0.0}, "ground_state": {"method": "r²SCAN+U+rVV10", "program": "dft", "energy_above_hull_meV_per_atom": 83, "magnetic_order": "antiferromagnetic"}, "notes_on_the_results": {"notes": ["Electrons: 10.5 mₑ along a, 15.1 along b and 470 normal to the ab plane, with a harmonic mean of 18.3. Their density-of-states mass, with all bands and valleys, is 9.81 mₑ. At the edge's own wavevector, the next band of its spin lies 1.30 eV higher. Among the states within 0.1 eV of the edge, that vertical distance falls to about 1.26 eV.", "The gap of these bands, 1.50 eV, is well under HSE06's, 2.70, but HSE06 can overstate the gaps of such compounds, so either may be the nearer.", "The magnetic cell is twice as large as the crystal's primitive cell. That folds the bands, so the next band can be the same one, brought from another wavevector."], "on_the_method": {"known_error": "We have no test on magnets or on bands as narrow as its electrons' and holes', whose masses depend strongly on the functional and the U, and whose real carriers often hop as small polarons."}}, "run_times": {"this_property": ["r²SCAN+U+rVV10 single point with band energies, 5 runs (24 atoms, 72 k-points, spin-polarised): from 18 s (bands at 14 k-points) to 89 s (bands at 320 k-points) on 16 vCPUs (AMD EPYC), summing to 4.5 min.", "BoltzTraP2, band interpolation and Boltzmann transport (24 atoms, 10 bands, 338 irreducible k-points): 7 s on 4 vCPUs (AMD EPYC).", "Together these used 72 vCPU-minutes."]}}